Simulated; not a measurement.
{"formula": "Fe13Ti7O30", "space_group": "P1", "property": "refractive index and optical absorption", "method": {"name": "r²SCAN+U by independent particles, moved to HSE06's gap, without excitons, local fields, phonons or spin–orbit coupling", "program": "dft", "known_error": "We have no test on magnets, and in our tests on 54 other crystals with direct gaps over 1.2 eV, it missed the refractive index measured below the gap by 3% on average."}, "notes": ["In a magnet one shift for all transitions is crude, and those within an ion's own shell, which colour many such crystals, are missing.", "The onsets share the error of HSE06's gap. In our tests on 44 magnetic insulators of 3d metals, HSE06 missed the measured gap, mostly an edge of absorption, by 0.7 eV on average, and was usually too wide.", "Coordinates of k are in the reciprocal axes of the conventional cell.", "The remaining notes are on the crystal's structure and ground state.", "In our tests on oxides, the gap in r²SCAN with a U missed measured ones by 0.5 eV on average, and was about as often too wide as too narrow.", "r²SCAN+U can choose the wrong magnetic order, or give one to a crystal that really has none."], "caution": "Some of these results are doubtful; see the notes after them.", "values": {"refractive_index_at_long_wavelengths": 2.42, "electronic_permittivity": 5.88, "refractive_index_at_589_nm": 2.56, "refractive_index_at_589_nm_by_polarisation": {"at 11° from b": 2.46, "at 17° from a": 2.59, "at 3° from c": 2.62}, "birefringence_at_long_wavelengths": 0.153, "birefringence_at_589_nm": 0.161, "abbe_number": null, "onset_of_direct_absorption_at_1_per_μm_eV": 1.61, "onset_above_band_gap_eV": 0.4, "onset_of_direct_absorption_at_10_per_μm_eV": 2.81, "direct_absorption_at_589_nm_per_μm": 1.9, "efficiency_of_an_ideal_solar_cell_0.5_μm_thick_by_direct_absorption_percent": 21.5}, "structure": {"cell": {"a": 5.089, "b": 5.484, "c": 21.198, "alpha": 93.97, "beta": 90.04, "gamma": 117.63}, "sites": [["Fe", "1a", 0, 0, 0], ["Fe", "1a", -0.0089, 0.9932, 0.1416], ["Fe", "1a", 0.0829, 0.1921, 0.4433], ["Fe", "1a", 0.0914, 0.1955, 0.3012], ["Fe", "1a", 0.2009, 0.4022, 0.7423], ["Fe", "1a", 0.2886, 0.5914, 0.0452], ["Fe", "1a", 0.3927, 0.7841, 0.3449], ["Fe", "1a", 0.5018, -0.0102, 0.6453], ["Fe", "1a", 0.5844, 0.1955, 0.9434], ["Fe", "1a", 0.7029, 0.3918, 0.2438], ["Fe", "1a", 0.7961, 0.591, 0.5459], ["Fe", "1a", 0.8987, 0.7979, 0.8411], ["Fe", "1a", 0.8966, 0.8076, 0.6983], ["Ti", "1a", 0.1991, 0.4039, 0.5994], ["Ti", "1a", 0.2995, 0.6113, 0.906], ["Ti", "1a", 0.4031, 0.8093, 0.2065], ["Ti", "1a", 0.5027, 0.0007, 0.5011], ["Ti", "1a", 0.6065, 0.2109, 0.8026], ["Ti", "1a", 0.6957, 0.4068, 0.102], ["Ti", "1a", 0.7944, 0.6049, 0.4014], ["O", "1a", -0.0063, 0.6519, 0.1794], ["O", "1a", 0.0228, 0.7517, 0.0613], ["O", "1a", 0.0325, 0.3605, 0.9576], ["O", "1a", 0.0513, 0.5001, 0.8237], ["O", "1a", 0.1472, 0.8908, 0.916], ["O", "1a", 0.16, 0.6397, 0.6837], ["O", "1a", 0.1933, 0.0484, 0.7837], ["O", "1a", 0.2096, 0.1688, 0.6619], ["O", "1a", 0.2506, 0.7553, 0.5588], ["O", "1a", 0.2573, 0.8873, 0.4265], ["O", "1a", 0.3112, 0.2709, 0.5282], ["O", "1a", 0.3669, 0.013, 0.281], ["O", "1a", 0.3954, 0.4428, 0.382], ["O", "1a", 0.4201, 0.5573, 0.2576], ["O", "1a", 0.4232, 0.161, 0.1566], ["O", "1a", 0.4603, 0.3131, 0.0293], ["O", "1a", 0.541, 0.6972, 0.124], ["O", "1a", 0.5408, 0.8167, 0.9805], ["O", "1a", 0.5531, 0.4554, 0.8786], ["O", "1a", 0.6309, 0.5631, 0.7602], ["O", "1a", 0.6323, 0.9647, 0.8565], ["O", "1a", 0.6419, 0.6734, 0.6253], ["O", "1a", 0.7323, 0.8322, 0.4822], ["O", "1a", 0.7493, 0.1104, 0.7307], ["O", "1a", 0.7968, 0.3639, 0.462], ["O", "1a", 0.7859, 0.225, 0.5826], ["O", "1a", 0.8199, 0.9497, 0.3632], ["O", "1a", 0.8357, 0.0873, 0.2165], ["O", "1a", 0.9456, 0.2443, 0.084], ["O", "1a", 0.9446, 0.5089, 0.3302]], "relaxed_in": "r²SCAN+U (U = 2.5 eV on Fe and 1.4 eV on Ti)", "starting_structure": "a calculated one from the Materials Project"}, "ground_state": {"method": "r²SCAN+U", "program": "dft", "energy_above_hull_meV_per_atom": 28, "magnetic_order": "ferrimagnetic"}, "notes_on_the_results": {"notes": ["Every transition is moved up by 0.47 eV, which makes the least direct gap 1.26 eV, as in HSE06. The band gap in HSE06 is 1.22 eV, and without a phonon or the flip of a spin nothing is absorbed between the two.", "The transition across r²SCAN+U's least direct gap, at the zone-boundary point k = (0.5, −0.5, 0.5), is forbidden or nearly so: its Kane energy 2|p|²/m is under 0.01 eV. The first transition at that point whose mean Kane energy is 1 eV or more lies 2.76 eV higher.", "Direct absorption that is under 1 per μm, but can still matter in a thick piece, begins at the least direct gap of 1.26 eV.", "Some polarisation reaches 1 per μm at 1.54 eV, and at 1.78 eV all of them do, a spread of 0.24 eV. The first polarisation lies at 35° from c and the last at 48° from b, 83° apart.", "Up to 8 eV, the mean ε₂, smoothed by 0.1 eV, has peaks of 1.0 at 1.8 eV and 5.4 at 5.7 eV.", "Light of 589 nm lies above the direct gap, so the index there is the real part of a complex one, which we haven't tested and which can change fast with the wavelength. The mean index rises by 0.2087 from 656 to 486 nm, for an Abbe number of 7.5, which doesn't count, since the crystal absorbs at or near those wavelengths.", "Sunlight (AM1.5G) offers 39.2 mA/cm² above the band gap of 1.22 eV, of which a film 500 nm thick on a mirror, with no reflection at its front, absorbs 25.6. With only the radiative loss of a perfect absorber with that gap, a film's efficiency would be 21.5%."]}, "run_times": {"this_property": ["HSE06 single point with band energies, 2 runs (50 atoms, 16 k-points, bands at 5 k-points, spin-polarised): 7.9 to 8.7 min each on 32 vCPUs (Intel Xeon).", "PBEsol+U single point, 2 runs (50 atoms, 9 k-points, spin-polarised): 24 to 45 s each on 16 vCPUs (Intel Xeon).", "PBEsol+U search for the lowest filling of the orbitals (50 atoms, 9 k-points, spin-polarised, light settings): 9.7 min on 16 vCPUs (Intel Xeon).", "r²SCAN+U single point with independent-particle optics (50 atoms, 84 k-points, 42-point k-mesh for the optics, 462 bands, k·p interpolation between the k-points, spin-polarised): 15 min on 16 vCPUs (Intel Xeon).", "r²SCAN+U single point with independent-particle optics (50 atoms, 84 k-points, 1 k-point for the optics, 161 empty bands, spin-polarised): 35 min on 16 vCPUs (Intel Xeon).", "Together these used 25 vCPU-hours."]}}